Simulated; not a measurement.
{"formula": "Cs2MoSe4", "space_group": "Pnma", "property": "phonon spectrum", "method": {"name": "harmonic phonons by finite displacements in r²SCAN+rVV10", "program": "The DFT code for the forces and phonopy 4.13 for the interpolation, with our own scripts for the force constants and sums", "known_error": "In our tests of r²SCAN on insulators without moments, the highest optical frequency at Γ, without any longitudinal shift, was typically 1.3% from the measured one (91 crystals) and the entropy at 298 K 1.2% (62), with nine in ten within about 6 and 4%, but one soft polar mode was 30% too low."}, "notes": ["The force constants are from frozen waves at 8 distinct wavevectors, on a superlattice that is at least 14 Å across.", "The LO–TO splitting is from Born charges and ε∞ found by perturbation theory with r²SCAN.", "The optical frequencies at Γ are without the shift of the longitudinal modes.", "The sums over the modes are given whether or not the crystal survives to each temperature, and leave out anharmonicity and thermal expansion.", "An instability between the calculated wavevectors could be missed, as could a weak one to a uniform strain.", "The Debye temperature is that of a Debye spectrum with the same mean frequency, and can lie far from the usual one, which rests on the sound waves.", "The dispersion's lines are in the reciprocal axes of the conventional cell, and run from Γ up to the wave that doubles the primitive cell. A point with * is interpolated, which is least sure for the lowest branches, and can make a real mode imaginary. At ζ = 0 the longitudinal modes have their shift for that direction.", "Wavevectors q are in the reciprocal axes of the conventional cell.", "The remaining notes are on the crystal's structure and ground state.", "The gap in r²SCAN+rVV10 is typically 20 to 30% too narrow, by our tests."], "values": {"has_imaginary_modes": false, "highest_frequency_cm-1": 367, "optical_frequencies_at_gamma_cm-1": [19, 24, 25, 29, 29, 31, 35, 36, 36, 38, 39, 42, 44, 46, 46, 47, 48, 51, 52, 52, 53, 55, 55, 56, 56, 58, 58, 60, 60, 61, 61, 61, 64, 65, 66, 69, 69, 71, 72, 73, 74, 77, 79, 83, 85, 104, 105, 106, 106, 107, 107, 109, 110, 121, 122, 122, 122, 122, 122, 122, 123, 124, 124, 125, 126, 274, 274, 274, 274, 348, 350, 350, 352, 352, 354, 354, 354, 355, 357, 359, 366], "highest_longitudinal_frequency_at_gamma_cm-1": 367, "frequencies_at_zone_boundary_cm-1": {"q = (0, 0, 1/2)": [14, 14, 16, 16, 26, 26, 29, 29, 30, 30, 37, 37, 38, 38, 40, 40, 44, 44, 49, 49, 52, 52, 53, 53, 54, 54, 56, 56, 59, 59, 59, 59, 62, 62, 64, 64, 68, 68, 70, 70, 70, 70, 76, 76, 78, 78, 85, 85, 105, 105, 106, 106, 107, 107, 109, 109, 122, 122, 122, 122, 122, 122, 123, 123, 124, 124, 126, 126, 274, 274, 274, 274, 349, 349, 351, 351, 353, 353, 355, 355, 357, 357, 366, 366], "q = (1/2, 0, 0)": [20, 20, 20, 20, 26, 26, 31, 31, 36, 36, 36, 36, 39, 39, 42, 42, 46, 46, 47, 47, 52, 52, 53, 53, 54, 54, 54, 54, 56, 56, 59, 59, 63, 63, 63, 63, 67, 67, 70, 70, 71, 71, 73, 73, 77, 77, 88, 88, 105, 105, 106, 106, 107, 107, 109, 109, 121, 121, 122, 122, 122, 122, 123, 123, 124, 124, 125, 125, 274, 274, 274, 274, 352, 352, 352, 352, 354, 354, 354, 354, 357, 357, 363, 363], "q = (1/2, 0, 1/2)": [21, 21, 24, 24, 25, 25, 26, 26, 37, 37, 37, 37, 38, 38, 39, 39, 47, 47, 47, 47, 51, 51, 53, 53, 54, 54, 54, 54, 58, 58, 59, 59, 62, 62, 63, 63, 69, 69, 70, 70, 70, 70, 73, 73, 78, 78, 85, 85, 105, 105, 106, 106, 107, 107, 109, 109, 121, 121, 122, 122, 122, 122, 123, 123, 124, 124, 125, 125, 274, 274, 274, 274, 350, 350, 352, 352, 354, 354, 354, 354, 359, 359, 363, 363], "q = (0, 1/2, 0)": [26, 26, 28, 28, 32, 32, 33, 33, 37, 37, 37, 37, 44, 44, 47, 47, 51, 51, 52, 52, 53, 53, 53, 53, 55, 55, 56, 56, 57, 57, 59, 59, 59, 59, 64, 64, 66, 66, 67, 67, 70, 70, 74, 74, 84, 84, 84, 84, 105, 105, 106, 106, 107, 107, 107, 107, 118, 118, 120, 120, 122, 122, 123, 123, 124, 124, 124, 124, 273, 273, 273, 273, 350, 350, 351, 351, 352, 352, 355, 355, 360, 360, 364, 364], "q = (0, 1/2, 1/2)": [26, 26, 29, 29, 34, 34, 35, 35, 36, 36, 38, 38, 40, 40, 45, 45, 51, 51, 52, 52, 53, 53, 54, 54, 56, 56, 57, 57, 58, 58, 59, 59, 59, 59, 64, 64, 64, 64, 65, 65, 71, 71, 76, 76, 84, 84, 85, 85, 105, 105, 105, 105, 107, 107, 107, 107, 118, 118, 120, 120, 122, 122, 123, 123, 124, 124, 125, 125, 273, 273, 273, 273, 350, 350, 350, 350, 353, 353, 354, 354, 360, 360, 364, 364], "q = (1/2, 1/2, 0)": [31, 31, 31, 31, 35, 35, 35, 35, 38, 38, 38, 38, 44, 44, 44, 44, 50, 50, 50, 50, 54, 54, 54, 54, 57, 57, 57, 57, 58, 58, 58, 58, 62, 62, 62, 62, 65, 65, 65, 65, 72, 72, 72, 72, 84, 84, 84, 84, 105, 105, 105, 105, 107, 107, 107, 107, 119, 119, 119, 119, 123, 123, 123, 123, 124, 124, 124, 124, 273, 273, 273, 273, 350, 350, 350, 350, 354, 354, 354, 354, 362, 362, 362, 362], "q = (1/2, 1/2, 1/2)": [32, 32, 32, 32, 36, 36, 36, 36, 37, 37, 37, 37, 41, 41, 41, 41, 50, 50, 50, 50, 55, 55, 55, 55, 56, 56, 56, 56, 58, 58, 58, 58, 62, 62, 62, 62, 66, 66, 66, 66, 72, 72, 72, 72, 84, 84, 84, 84, 105, 105, 105, 105, 107, 107, 107, 107, 119, 119, 119, 119, 122, 122, 122, 122, 125, 125, 125, 125, 273, 273, 273, 273, 350, 350, 350, 350, 353, 353, 353, 353, 362, 362, 362, 362]}, "dispersion_cm-1": {"(ζ, 0, 0)": {"ζ = 0": [0, 0, 0, 19, 24, 25, 29, 29, 31, 35, 36, 36, 38, 39, 42, 44, 46, 47, 47, 48, 51, 52, 52, 53, 55, 55, 56, 56, 58, 58, 60, 61, 61, 61, 61, 64, 65, 68, 69, 69, 71, 72, 73, 74, 77, 79, 83, 93, 104, 105, 105, 106, 107, 107, 109, 110, 121, 122, 122, 122, 122, 122, 122, 123, 124, 124, 125, 126, 274, 274, 274, 274, 350, 350, 352, 353, 354, 354, 354, 355, 357, 359, 359, 367], "ζ = 1/4*": [10, 11, 20, 22, 25, 25, 28, 28, 33, 34, 36, 36, 39, 39, 41, 45, 45, 47, 47, 48, 51, 52, 52, 53, 54, 55, 55, 56, 57, 58, 58, 61, 61, 62, 63, 65, 65, 68, 69, 70, 70, 71, 73, 74, 77, 78, 85, 91, 105, 105, 106, 106, 107, 107, 109, 110, 121, 121, 122, 122, 122, 122, 122, 123, 124, 125, 125, 126, 274, 274, 274, 274, 350, 351, 352, 352, 354, 354, 354, 355, 356, 358, 361, 366], "ζ = 1/2": [20, 20, 20, 20, 26, 26, 31, 31, 36, 36, 36, 36, 39, 39, 42, 42, 46, 46, 47, 47, 52, 52, 53, 53, 54, 54, 54, 54, 56, 56, 59, 59, 63, 63, 63, 63, 67, 67, 70, 70, 71, 71, 73, 73, 77, 77, 88, 88, 105, 105, 106, 106, 107, 107, 109, 109, 121, 121, 122, 122, 122, 122, 123, 123, 124, 124, 125, 125, 274, 274, 274, 274, 352, 352, 352, 352, 354, 354, 354, 354, 357, 357, 363, 363]}, "(0, ζ, 0)": {"ζ = 0": [0, 0, 0, 19, 24, 25, 29, 29, 31, 35, 36, 37, 38, 39, 42, 44, 46, 46, 47, 48, 51, 52, 53, 53, 55, 55, 56, 56, 58, 58, 59, 60, 61, 61, 61, 64, 65, 66, 69, 71, 72, 73, 74, 77, 79, 80, 83, 85, 104, 105, 105, 106, 107, 107, 109, 110, 121, 122, 122, 122, 122, 122, 122, 123, 124, 124, 125, 126, 274, 274, 274, 274, 348, 350, 350, 353, 354, 354, 354, 355, 357, 359, 363, 366], "ζ = 1/4*": [14, 14, 20, 28, 29, 30, 34, 34, 35, 38, 40, 40, 41, 42, 43, 43, 44, 45, 48, 49, 51, 51, 52, 53, 53, 54, 56, 57, 58, 58, 59, 59, 61, 64, 64, 66, 66, 66, 68, 68, 72, 73, 75, 75, 80, 81, 83, 85, 105, 105, 105, 106, 107, 107, 108, 109, 120, 120, 121, 121, 122, 122, 123, 123, 124, 124, 124, 125, 273, 273, 273, 274, 349, 350, 352, 352, 352, 353, 355, 356, 358, 358, 363, 365], "ζ = 1/2": [26, 26, 28, 28, 32, 32, 33, 33, 37, 37, 37, 37, 44, 44, 47, 47, 51, 51, 52, 52, 53, 53, 53, 53, 55, 55, 56, 56, 57, 57, 59, 59, 59, 59, 64, 64, 66, 66, 67, 67, 70, 70, 74, 74, 84, 84, 84, 84, 105, 105, 106, 106, 107, 107, 107, 107, 118, 118, 120, 120, 122, 122, 123, 123, 124, 124, 124, 124, 273, 273, 273, 273, 350, 350, 351, 351, 352, 352, 355, 355, 360, 360, 364, 364]}, "(0, 0, ζ)": {"ζ = 0": [0, 0, 0, 19, 24, 25, 29, 29, 31, 35, 36, 36, 38, 39, 42, 44, 46, 46, 47, 48, 52, 52, 53, 53, 55, 55, 56, 56, 58, 58, 59, 60, 61, 61, 63, 64, 65, 66, 69, 69, 71, 72, 73, 77, 78, 79, 85, 86, 104, 105, 105, 106, 107, 107, 109, 110, 121, 122, 122, 122, 122, 122, 123, 123, 124, 124, 125, 126, 274, 274, 274, 274, 348, 350, 350, 352, 353, 354, 354, 354, 355, 359, 366, 366], "ζ = 1/4*": [8, 9, 16, 20, 20, 27, 28, 28, 30, 36, 37, 37, 38, 39, 40, 42, 45, 45, 49, 50, 50, 52, 52, 52, 54, 56, 56, 56, 58, 58, 60, 61, 61, 63, 63, 64, 66, 67, 69, 69, 71, 73, 73, 76, 78, 79, 85, 86, 105, 105, 106, 106, 107, 107, 109, 110, 121, 121, 122, 122, 122, 122, 123, 123, 124, 124, 125, 126, 274, 274, 274, 274, 348, 349, 350, 352, 353, 353, 354, 355, 356, 359, 366, 366], "ζ = 1/2": [14, 14, 16, 16, 26, 26, 29, 29, 30, 30, 37, 37, 38, 38, 40, 40, 44, 44, 49, 49, 52, 52, 53, 53, 54, 54, 56, 56, 59, 59, 59, 59, 62, 62, 64, 64, 68, 68, 70, 70, 70, 70, 76, 76, 78, 78, 85, 85, 105, 105, 106, 106, 107, 107, 109, 109, 122, 122, 122, 122, 122, 122, 123, 123, 124, 124, 126, 126, 274, 274, 274, 274, 349, 349, 351, 351, 353, 353, 355, 355, 357, 357, 366, 366]}}, "density_of_states": {"bin_width_cm-1": 20, "percent_of_modes": [1, 14, 23, 16, 4, 11, 12, 0, 0, 0, 0, 0, 0, 5, 0, 0, 0, 11, 3]}, "mean_frequency_cm-1": 122, "mean_frequency_by_element_cm-1": {"Cs": 56, "Mo": 241, "Se": 124}, "debye_temperature_of_the_mean_frequency_K": 233, "widest_gap_cm-1": 147, "branch_groups": [{"branches": 48, "range_cm-1": [0, 93], "kinetic_energy_percent": {"Cs": 49, "Se": 45}}, {"branches": 8, "range_cm-1": [104, 110], "kinetic_energy_percent": {"Se": 95}}, {"branches": 12, "range_cm-1": [118, 126], "kinetic_energy_percent": {"Se": 82, "Mo": 18}}, {"branches": 4, "range_cm-1": [273, 274], "kinetic_energy_percent": {"Se": 100}}, {"branches": 12, "range_cm-1": [348, 367], "kinetic_energy_percent": {"Mo": 58, "Se": 42}}], "zero_point_energy_meV_per_atom": 22.6, "vibrational_free_energy_meV_per_atom": {"50 K": 20, "100 K": 11, "200 K": -21, "298 K": -65, "600 K": -242, "1000 K": -536}, "vibrational_entropy_J_per_K_mol_atoms": {"50 K": 11.6, "100 K": 23.3, "200 K": 37.9, "298 K": 47.2, "600 K": 64.1, "1000 K": 76.8}, "isochoric_heat_capacity_J_per_K_mol_atoms": {"50 K": 14.3, "100 K": 19.2, "200 K": 22.7, "298 K": 23.8, "600 K": 24.6, "1000 K": 24.8}, "isochoric_specific_heat_at_298_K_J_per_g_K": 0.246, "mean_on_site_force_constant_N_per_m": {"Cs": 28, "Mo": 436, "Se": 118}, "rms_displacement_along_one_axis_at_298_K_Å": {"Cs": 0.167, "Mo": 0.13, "Se": 0.169}, "rms_displacement_along_one_axis_at_0_K_Å": {"Cs": 0.051, "Mo": 0.04, "Se": 0.055}, "rms_displacement_by_axis_at_298_K_Å": {"Cs": {"a": 0.166, "b": 0.164, "c": 0.17}, "Mo": {"a": 0.13, "b": 0.127, "c": 0.133}, "Se": {"a": 0.163, "b": 0.166, "c": 0.178}}}, "structure": {"cell": {"a": 10.344, "b": 7.436, "c": 13.044}, "sites": [["Cs", "4c", 0.0413, 0.25, 0.1616], ["Cs", "4c", 0.3404, 0.25, 0.8961], ["Mo", "4c", 0.2489, 0.25, 0.5797], ["Se", "4c", 0.2087, 0.25, 0.4054], ["Se", "4c", 0.4698, 0.25, 0.6124], ["Se", "8d", 0.1552, -0.0014, 0.652]], "relaxed_in": "r²SCAN+rVV10", "starting_structure": "a calculated one from the Materials Project"}, "ground_state": {"method": "r²SCAN+rVV10", "program": "dft", "energy_above_hull_meV_per_atom": 0, "magnetic_order": "none"}, "notes_on_the_results": {"notes": ["The zone's boundary is listed only where a wave doubles the cell. The softest mode there has 48% of its kinetic energy on Se, 37% on Cs and 14% on Mo, and moves the atoms mostly along b."]}, "run_times": {"this_property": ["r²SCAN+rVV10 single point, 110 runs: from 32 s (28 atoms, 32 k-points) to 4.5 min (56 atoms, 16 k-points) on 16 vCPUs (Intel Xeon), summing to 2.8 h.", "r²SCAN DFPT permittivity and Born charges with their ground state (28 atoms, 24 k-points, further k-points of its own for the field's response): 2.7 min on 16 vCPUs (Intel Xeon).", "phonopy, phonon spectrum and thermal properties from given force constants (28 atoms): 4 s on 4 vCPUs (AMD EPYC).", "phonopy, phonon density of states from given force constants (28 atoms): 3 s on 4 vCPUs (AMD EPYC).", "phonopy, phonon dispersion from given force constants (28 atoms): 2 s on 4 vCPUs (AMD EPYC).", "Together these used 45 vCPU-hours."]}}